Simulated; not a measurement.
{"formula": "Cs2Co2Mo3O12", "space_group": "P2_12_12_1", "property": "Bader charges", "method": {"name": "r²SCAN+U (U = 2.3 eV on Co and 2.7 eV on Mo), with Bader's analysis of the density", "program": "our DFT code", "known_error": "In our tests on over 100 crystals, our DFT code's and VASP's mean charges of an element differed by 0.01 e in the median, and by about 0.3 e at most, in perchlorates, where our DFT code's match a calculation with all the electrons."}, "notes": ["A Bader charge is not an oxidation state: in a salt it's usually smaller, and in an alloy it also counts how the atoms share the space.", "Our own script averages the atoms' charges, and gives any maximum of the density on a bond between two like atoms of a non-metal or metalloid to those atoms.", "The remaining notes are on the crystal's structure and ground state.", "In our tests on oxides, the gap in r²SCAN with a U missed measured ones by 0.5 eV on average, and was about as often too wide as too narrow.", "r²SCAN+U can choose the wrong magnetic order, or give one to a crystal that really has none.", "With a U, an order of the d orbitals can distort a crystal far more than it really does."], "caution": "The crystal's structure or ground state is in some doubt; see the notes after the results.", "values": {"mean_charges_e": {"Cs": 0.89, "Co": 1.53, "Mo": 2.73, "O": -1.09}, "mean_basin_volumes_Å3": {"Cs": 35.3, "Co": 9.1, "Mo": 11.0, "O": 16.5}}, "structure": {"cell": {"a": 10.858, "b": 10.866, "c": 10.883}, "sites": [["Cs", "4a", 0.0448, 0.0427, 0.0404], ["Cs", "4a", 0.1805, 0.3209, 0.6787], ["Co", "4a", 0.1134, 0.8886, 0.3853], ["Co", "4a", 0.1629, 0.6616, 0.8374], ["Mo", "4a", 0.0269, 0.1988, 0.3773], ["Mo", "4a", 0.1219, 0.9717, 0.6967], ["Mo", "4a", 0.1978, 0.3761, 0.026], ["O", "4a", 0.0155, 0.0439, 0.3279], ["O", "4a", 0.0198, 0.548, 0.7765], ["O", "4a", 0.041, 0.3314, 0.0169], ["O", "4a", 0.0488, 0.7911, 0.2333], ["O", "4a", 0.0509, 0.723, 0.9815], ["O", "4a", 0.1051, 0.8176, 0.7435], ["O", "4a", 0.1689, 0.9846, 0.5412], ["O", "4a", 0.181, 0.2456, 0.3961], ["O", "4a", 0.2149, 0.7387, 0.4504], ["O", "4a", 0.2247, 0.5164, 0.9477], ["O", "4a", 0.2344, 0.0477, 0.7867], ["O", "4a", 0.2471, 0.3945, 0.1789]], "relaxed_in": "r²SCAN+U (U = 2.3 eV on Co and 2.7 eV on Mo)", "starting_structure": "a calculated one from the Materials Project"}, "ground_state": {"method": "r²SCAN+U", "program": "our DFT code", "energy_above_hull_meV_per_atom": 0, "magnetic_order": "antiferromagnetic", "kind_of_order_is_decided_in_this_method": false}, "notes_on_the_results": {"notes": ["The remaining notes are on the crystal's structure and ground state.", "The crystal's relaxation began in space group P2_13 with 76 atoms in the primitive cell, and didn't keep that symmetry.", "The magnetic order is undecided, since the lowest states are too close to rank with confidence."]}, "run_times": {"this_property": ["Our DFT code, r²SCAN+U single point with Bader charges (76 atoms, 36 k-points, spin-polarised): 7.3 min on 16 vCPUs (AMD EPYC)."]}}